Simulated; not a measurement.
{"formula": "Tl2SrUS4", "space_group": "P2/m", "property": "electric field gradients and quadrupole couplings", "method": {"name": "r²SCAN+rVV10", "program": "dft", "known_error": "In our tests on 74 crystals, none a known magnet or with a U, 83 quadrupole couplings lay typically 10% from the measured ones, but small ones can be far off, and in four salts with nearly degenerate d orbitals Fe's Mössbauer splittings were mostly 1.6 to 3 times too large."}, "notes": ["The gradients are for atoms at rest. Vzz is the tensor's principal value of largest size. A coupling is the size of eQVzz/h, for the isotope's tabulated quadrupole moment Q (Stone, IAEA, INDC(NDS)-0833, 2021). A site's number counts its element's sites in the structure's order.", "Spin–orbit coupling is left out, which can move the gradients at and beside Tl and U. In our tests it moved some heavy elements' by next to nothing, and Bi's in Bi₂Se₃ by over half.", "We haven't compared a gradient at Tl1 and Tl2 with measurement, so the known error doesn't cover it.", "The gradients are those of the magnetic state, whose order, uneven filling of the orbitals or slight distortion can give a site a gradient or an asymmetry that the structure's symmetry forbids. Where it makes a site's atoms differ, the largest is given. An NQR line leaves out the hyperfine field of that order, which would split it.", "The remaining notes are on the crystal's structure and ground state.", "A partly filled 5f shell has several states in r²SCAN, and a calculation can end in one that is up to 0.1 eV per atom above the lowest, with another gap and another ranking of the magnetic orders.", "The ground state's moments on uranium are the spins alone, without the orbital moments that spin–orbit coupling brings. The real moments on uranium, and their order, may be quite different, or they may vanish.", "r²SCAN puts the filled 5f levels of uranium too high and the empty ones too low, so the real gap may be much wider than r²SCAN's.", "The ground state's two gaps alone don't show whether spin–orbit coupling has inverted the bands.", "With spin–orbit coupling a gap in r²SCAN+rVV10 is usually too narrow, unless the bands are inverted, so it needn't be nearer the real one than the gap without.", "r²SCAN+rVV10 can choose the wrong magnetic order, or give one to a crystal that really has none."], "structure": {"cell": {"a": 7.208, "b": 4.17, "c": 7.752, "beta": 108.03}, "sites": [["Tl", "1a", 0, 0, 0], ["Tl", "1e", 0.5, 0.5, 0], ["Sr", "1f", 0, 0.5, 0.5], ["U", "1g", 0.5, 0, 0.5], ["S", "2m", 0.265, 0, 0.706], ["S", "2n", 0.2853, 0.5, 0.2967]], "relaxed_in": "r²SCAN+rVV10", "starting_structure": "a calculated one from the Alexandria database"}, "values": {"sites": {"Tl1": {"Vzz_1e21_V_per_m2": -5.46, "asymmetry": 0.26}, "Tl2": {"Vzz_1e21_V_per_m2": -6.66, "asymmetry": 0.13}, "Sr": {"Vzz_1e21_V_per_m2": 3.68, "asymmetry": 0.72, "isotope": "87Sr", "quadrupole_coupling_size_MHz": 27.1, "highest_NQR_line_MHz": 4.32}, "U": {"Vzz_1e21_V_per_m2": null}, "S1": {"Vzz_1e21_V_per_m2": 1.71, "asymmetry": 0.31, "Vzz_axis": "at 47° to its shortest bond (to U)", "isotope": "33S", "quadrupole_coupling_size_MHz": 2.88, "highest_NQR_line_MHz": 1.46}, "S2": {"Vzz_1e21_V_per_m2": 1.3, "asymmetry": 0.75, "Vzz_axis": "at 50° to its shortest bond (to U)", "isotope": "33S", "quadrupole_coupling_size_MHz": 2.19, "highest_NQR_line_MHz": 1.19}}}, "ground_state": {"method": "r²SCAN+rVV10", "program": "dft", "energy_above_hull_meV_per_atom": 33, "magnetic_order": "antiferromagnetic"}, "notes_on_the_results": {"notes": ["In 10²¹ V/m², Vzz comes out as +6.6 (asymmetry 0.18) at U. That isn't given as a value, since the f shell may be partly filled, and this calculation can't be relied on for which of its orbitals are filled.", "By Löwdin's projections, S1's p orbital along the axis of Vzz holds 1.51 electrons, and the two across it 1.56 each on average; S2's p orbital along the axis of Vzz holds 1.51 electrons, and the two across it 1.55 each on average. These counts move charge from anions to cations, so they compare only between sites with like neighbours, and to about 0.03 electron. In our tests an imbalance of under 0.2 electron followed the gradient poorly."]}, "run_times": {"this_property": ["r²SCAN+rVV10 single point with electric field gradients (16 atoms, 100 k-points, spin-polarised): 46 s on 16 vCPUs (AMD EPYC).", "r²SCAN+rVV10 single point (16 atoms, 100 k-points, spin-polarised): 2.9 min on 16 vCPUs (Intel Xeon).", "Together these used 58 vCPU-minutes."]}}